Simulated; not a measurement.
{"formula": "CsLiUP2S8", "space_group": "R-3c", "property": "band gap", "method": {"name": "HSE06, without phonons or spin–orbit coupling", "program": "dft", "known_error": "We have no test on such magnets, and in our tests on four magnetic dioxides of actinides HSE06 missed the measured gap by 0.3 eV on average."}, "notes": ["Spin–orbit coupling, which is left out, splits a partly filled f shell, and may change this gap markedly.", "Coordinates of k are in the reciprocal axes of the conventional cell.", "The remaining notes are on the crystal's structure and ground state.", "A partly filled 5f shell has several states in r²SCAN, and a calculation can end in one that is up to 0.1 eV per atom above the lowest, with another gap and another ranking of the magnetic orders.", "The ground state's moments on uranium are the spins alone, without the orbital moments that spin–orbit coupling brings. The real moments on uranium, and their order, may be quite different, or they may vanish.", "r²SCAN puts the filled 5f levels of uranium too high and the empty ones too low, so the real gap may be much wider than r²SCAN's.", "r²SCAN+rVV10 can choose the wrong magnetic order, or give one to a crystal that really has none."], "caution": "The crystal's structure or ground state is in some doubt; see the notes after the results.", "values": {"band_gap_eV": 2.72, "gap_type": "direct", "valence_top_at": "zone-boundary point k = (0, 0.5, 1)", "conduction_bottom_at": "zone-boundary point k = (0, 0.5, 1)", "least_direct_gap_eV": 2.72, "band_gap_with_spin_orbit_eV": null}, "structure": {"cell": {"a": 15.242, "c": 28.972}, "sites": [["Cs", "6a", 0, 0, 0.25], ["Cs", "12c", 0, 0, 0.075], ["Li", "18e", 0.3677, 0, 0.25], ["U", "18e", 0.6649, 0, 0.25], ["P", "36f", 0.0401, 0.5122, 0.8372], ["S", "36f", 0.0003, 0.186, 0.1477], ["S", "36f", 0.0095, 0.4852, 0.906], ["S", "36f", 0.0058, 0.2497, 0.6632], ["S", "36f", 0.0878, 0.5159, 0.7019]], "relaxed_in": "r²SCAN+rVV10", "starting_structure": "a calculated one from the Materials Project"}, "ground_state": {"method": "r²SCAN+rVV10", "program": "dft", "energy_above_hull_meV_per_atom": 0, "band_gap_eV": 0.97, "band_gap_with_spin_orbit_eV": 0.77, "magnetic_order": "antiferromagnetic", "kind_of_order_is_decided_in_this_method": false}, "notes_on_the_results": {"notes": ["HSE06 with spin–orbit coupling isn't set up here for magnets. The change that the coupling makes in r²SCAN+rVV10 would leave a gap of 2.52 eV, but what it does to this partly filled shell there needn't hold in HSE06.", "The remaining notes are on the crystal's structure and ground state.", "The magnetic order is undecided, since a search that included doubled cells couldn't be completed, and an order in one may lie lower. Within the cell too, the lowest states are too close to rank with confidence.", "Against the structure on which the magnetic orders were first compared, the lowest one's relaxation shifts atoms by up to 0.10 Å.", "The ground state's band edges weren't searched for again with spin–orbit coupling, so its gap with that may be too wide."]}, "run_times": {"this_property": ["HSE06 single point, 2 runs (78 atoms, 4 k-points, spin-polarised): 2.9 to 3.8 h each on 32 vCPUs (Intel Xeon).", "PBEsol+U single point, 2 runs (78 atoms, 2 k-points, spin-polarised): 64 s to 17 min each on 16 vCPUs (Intel Xeon).", "PBEsol+U search for the lowest filling of the orbitals (78 atoms, 2 k-points, spin-polarised, light settings): 14 min on 16 vCPUs (Intel Xeon).", "Together these used 223 vCPU-hours."]}}